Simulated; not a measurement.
{"formula": "TlLaTiO4", "space_group": "P4/nmm", "property": "band gap", "method": {"name": "HSE06, without phonons or spin–orbit coupling, but for the values that name the coupling", "program": "dft", "known_error": "In our tests on 25 oxides of early transition metals to which it gave 2 to 4 eV, HSE06 missed the measured gap, mostly an edge of absorption, by 0.4 eV on average, and was usually too wide."}, "notes": ["HSE06's band edges were sought on its k-mesh, at points where the ground state's bands lie at or near their edges, and where its own levels pointed to a narrower gap. So a place that symmetry doesn't fix is usually taken from those bands, and is only rough.", "The change that spin–orbit coupling makes to the gap is from HSE06 made self-consistent with it.", "Coordinates of k are in the reciprocal axes of the conventional cell."], "values": {"band_gap_eV": 3.56, "gap_type": "indirect, but nearly direct", "valence_top_at": "near k = (0.42, 0, 0)", "conduction_bottom_at": "near k = (0.4, 0, 0.5)", "least_direct_gap_eV": 3.57, "least_direct_gap_at": "near k = (0.42, 0, 0)", "band_gap_with_spin_orbit_eV": 3.36, "least_direct_gap_with_spin_orbit_eV": 3.38}, "structure": {"origin_choice": 2, "cell": {"a": 3.767, "c": 14.66}, "sites": [["Tl", "2c", 0.25, 0.25, 0.0891], ["La", "2c", 0.25, 0.25, 0.4021], ["Ti", "2c", 0.25, 0.25, 0.7438], ["O", "2c", 0.25, 0.25, 0.564], ["O", "2c", 0.25, 0.25, 0.8638], ["O", "4f", 0.75, 0.25, 0.2876]], "relaxed_in": "r²SCAN+rVV10", "starting_structure": "a calculated one, made by putting other elements into a structure from the Materials Project or the Crystallography Open Database and relaxing it with the learned potential PET-OMat"}, "ground_state": {"method": "r²SCAN+rVV10", "program": "dft", "energy_above_hull_meV_per_atom": 28, "band_gap_eV": 2.67, "band_gap_with_spin_orbit_eV": 2.66, "magnetic_order": "none"}, "notes_on_the_results": {"notes": ["At their nearest, the two edges' k-points lie 0.22 Å⁻¹ apart."]}, "run_times": {"this_property": ["HSE06 single point with band energies, 2 runs (14 atoms): 12 s (36 k-points, bands at 3 k-points) and 15 s (50 k-points, bands at 9 k-points) on 16 vCPUs (AMD EPYC).", "HSE06+SOC single point with band energies (14 atoms, 36 k-points, bands at 3 k-points): 2.6 min on 16 vCPUs (Intel Xeon).", "Together these used 50 vCPU-minutes."]}}